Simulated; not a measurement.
{"formula": "ScCoGa", "space_group": "P-62m", "property": "orbital make-up of the electronic states", "method": {"name": "r²SCAN, with Löwdin's projections of the states", "program": "our DFT code", "known_error": "In our tests on 61 crystals, our DFT code and VASP agreed within 0.05 eV on a centre and 1 point on a share nine times in ten, but another choice of orbitals often changes a share by 10 to 60% of itself, and typically moves a centre by 0.1 eV, or by 0.3 for an early metal's d and 0.7 for a metal's p."}, "notes": ["Our DFT code projects the states on free atoms' orbitals, made orthogonal by Löwdin's method, and our own script averages over energy, so counts and shares are approximate.", "A shell's centre is the mean energy of the middle 80% of its filled states, over all its element's atoms, and its marks are the means around their 10% and 90% points. Its count includes its share of the bonds, so a formally empty shell has one too.", "Energies are from the Fermi level, and states are counted down to −12 eV, or −17 for Sc 3d, Ga 4s and Ga 4p. A shell may have gaps between its marks, so its centre is a mean and needn't be a level. Weight in a distant band can pull a mark far out, and the centre too.", "Densities of states are of both spins, and are converged to about 5%, except beside narrow peaks and in dips. Those at the Fermi level are averaged over about 0.1 eV, so beside a steep edge they take in its tail.", "The rest of the states lies in shells that aren't named, such as most elements' outer s, or in no orbital, as between the atoms. Most metals' empty p shells aren't projected on, so their neighbours' counts and shares take in part of that weight.", "The d shell of Sc is wide enough to take in part of the neighbours' states, so its weight in the filled states and at the Fermi level can be too high.", "The remaining notes are on the crystal's structure and ground state.", "r²SCAN puts the magnetic metals Cr, Fe and Co too low in energy beside many of their compounds, so one that has been made can seem unstable, most of all where that element is among its competing phases.", "r²SCAN can give a metal moments that are too large, or that the real one lacks, and can choose the wrong order."], "caution": "The crystal's structure or ground state is in some doubt; see the notes after the results.", "structure": {"cell": {"a": 6.93, "c": 3.336}, "sites": [["Sc", "3f", 0.4001, 0, 0], ["Co", "1a", 0, 0, 0], ["Co", "2d", "1/3", "2/3", 0.5], ["Ga", "3g", 0.7355, 0, 0.5]], "relaxed_in": "r²SCAN", "starting_structure": "a calculated one from the Alexandria database"}, "values": {"filled_shells": {"Sc 3d": {"electrons_per_atom": 1.9, "centre_eV": -1.9, "lower_mark_eV": -5.1, "upper_mark_eV": -0.3}, "Co 3d": {"electrons_per_atom": 7.9, "centre_eV": -1.75, "lower_mark_eV": -3.0, "upper_mark_eV": -0.7}, "Ga 4s": {"electrons_per_atom": 1.2, "centre_eV": -6.66, "lower_mark_eV": -8.7, "upper_mark_eV": -2.8}, "Ga 4p": {"electrons_per_atom": 2.5, "centre_eV": -2.76, "lower_mark_eV": -6.0, "upper_mark_eV": -0.5}}, "states_at_the_fermi_level_per_eV_per_atom": 0.58, "mean_states_per_eV_per_atom_in_ranges_from_the_fermi_level": {"−1.5 to 0 eV": 1.11, "−0.3 to 0 eV": 0.65, "0 to 0.3 eV": 0.65, "0 to 1.5 eV": 0.5}, "shares_at_the_fermi_level_percent": {"Co 3d": 35, "Sc 3d": 30, "Ga 4p": 25, "Ga 4s": 1, "the rest": 8}, "states_at_the_fermi_level_per_eV_per_atom_of_its_element": {"Sc 3d": 0.52, "Co 3d": 0.61, "Ga 4s": 0.024, "Ga 4p": 0.44}}, "ground_state": {"method": "r²SCAN", "program": "our DFT code", "energy_above_hull_meV_per_atom": 77, "magnetic_order": "antiferromagnetic"}, "notes_on_the_results": {"notes": ["Within 1.5 eV of the Fermi level the density of states, per eV and atom and averaged over about 0.1 eV, is highest (1.80) at −1.05 eV. It stays above half of that from −2.58 to −0.78 eV, which reaches beyond those 1.5 eV. Within 1.5 eV of the Fermi level it is lowest (0.26) at +1.05 eV.", "The remaining notes are on the crystal's structure and ground state.", "Another structure of this formula, one built by analogy with a form of YCoGa, in space group Pnma, lies 41 meV per atom below the crystal.", "In its magnetic order, a distortion strains the crystal by up to 1.1% and shifts atoms by up to 0.08 Å, which is averaged out in the structure that is given."]}, "run_times": {"this_property": ["Our DFT code, r²SCAN single point with density of states (18 atoms, 165 k-points, 1,200-point k-mesh for the density of states, spin-polarised): 3.3 min on 16 vCPUs (AMD EPYC)."]}}